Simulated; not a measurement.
{"formula": "HfCu8Au3", "space_group": "R3m", "property": "optical response and colour of a metal", "method": {"name": "r²SCAN", "program": "dft", "known_error": "In our tests on 21 metals, its reflectance near 633 nm missed the measured one by 4 percentage points in the median, but by 19 to 28 in copper, TiN and AuAl₂, and in an earlier test by 38 in VN."}, "notes": ["The spectrum is that of independent particles, without local fields or spin–orbit coupling. The free electrons' damping isn't calculated, but taken as 0.1 eV. The transitions between bands are smeared by 0.1 eV, and their lifetimes, which would smooth peaks and dips, are left out.", "A reflectance is a flat surface's at normal incidence, and the colour is that of its mirror reflection in daylight. They and ε are means over polarisations. The film is free-standing and has that mean ε, and the sunlight is AM1.5G. The sphere is far smaller than the wavelength, and a value for a range is a mean over photon energy.", "r²SCAN puts the filled d bands of Cu and Au too high, so any transitions from them begin too low, in a true metal by some tenths of an eV.", "The lowest plasmon is taken as the first energy at which ε₁ rises through zero with an ε₂ under 2, or under 5 if that zero is sharp."], "values": {"unscreened_plasma_energy_of_free_electrons_eV": 3.03, "least_unscreened_plasma_energy_over_polarisations_eV": 2.85, "polarisation_of_plasmon_and_onset": "along c", "lowest_plasmon_eV": null, "interband_onset_eV": null, "reflectance_percent": {"450 nm": 60, "550 nm": 58, "633 nm": 58, "650 nm": 59}, "permittivity_at_633_nm": {"ε1": -4.6, "ε2": 19}, "interband_ε2": {"0.5 eV": 148, "0.75 eV": 93, "1 eV": 49, "1.25 eV": 34, "1.5 eV": 20, "2 eV": 19, "3 eV": 12, "5 eV": 5.6}, "plasmonic_quality_−ε1/ε2_at_633_nm": 0.25, "colour_CIELAB": {"L*": 81, "a*": 1, "b*": -1, "C*": 2}, "sunlight_absorbed_by_an_opaque_piece_percent": 33, "daylight_through_a_10_nm_film_percent": 22, "width_of_hyperbolic_range_eV": 0.0, "absorption_of_a_small_sphere_in_water_um2_per_um3": {"400 to 700 nm": 16, "700 to 1350 nm": 4.4}, "mean_interband_ε2_from_800_to_2500_nm": 61}, "structure": {"cell": {"a": 4.852, "c": 24.042}, "sites": [["Hf", "3a", 0, 0, 0], ["Cu", "3a", 0, 0, 0.1857], ["Cu", "3a", 0, 0, 0.6861], ["Cu", "9b", 0.1673, 0.8327, 0.2687], ["Cu", "9b", 0.1665, 0.8335, 0.7697], ["Au", "3a", 0, 0, 0.3724], ["Au", "3a", 0, 0, 0.4969], ["Au", "3a", 0, 0, 0.8774]], "relaxed_in": "r²SCAN", "starting_structure": "a calculated one from the Alexandria database"}, "ground_state": {"method": "r²SCAN", "program": "dft", "energy_above_hull_meV_per_atom": 57, "magnetic_order": "none"}, "notes_on_the_results": {"notes": ["The free electrons' plasma energy is 3.03 eV (2.8 across c and 3.4 along c). The plasmon is given for light polarised along c, where the crystal conducts best. That polarisation's ε₁ first rises through zero at 0.12 eV, but with an ε₂ of 673 that is too damped to count as a plasmon. That polarisation has no plasmon up to 23 eV.", "For light polarised along c, the ε₂ of the transitions between bands is already over 1 at 0.3 eV, the lowest energy that is looked at, so no onset is given.", "At 633 nm, depending on the polarisation, it reflects 56% across c and 63% along c, a contrast of 6 points by the unrounded values.", "The absorption of a small sphere of it in water has no strong, clear peak between 0.5 and 5 eV, but rises to 90 μm² per μm³ by 5 eV. The sphere's plasmon needs ε₁ near −3.5 and a small ε₂.", "From 7.28 eV to 7.85 eV, ε₁ is negative for one polarisation and positive for another. But to count as hyperbolic it has to be larger in size than ε₂ in both, and no such range is 0.05 eV wide. Within that stretch it comes nearest at 7.52 eV, where ε is −0.34 + 3.2i across c and 0.15 + 3.4i along c."]}, "run_times": {"this_property": ["r²SCAN single point with independent-particle optics (12 atoms, 392 k-points, 175 bands, k·p interpolation between the k-points): 4.2 min on 4 vCPUs (Intel Xeon)."]}}